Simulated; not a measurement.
{"formula": "Rh4In3Ga", "space_group": "P4/mmm", "property": "electric field gradients and quadrupole couplings", "method": {"name": "r²SCAN", "program": "dft", "known_error": "In our tests on 74 crystals, 83 quadrupole couplings of various elements lay typically 10% from the measured ones, and within 25% four times in five, though small ones can be far off."}, "notes": ["The gradients are for atoms at rest. Vzz is the tensor's principal value of largest size. A coupling is the size of eQVzz/h, for the isotope's tabulated quadrupole moment Q (Stone, IAEA, INDC(NDS)-0833, 2021). A site's number counts its element's sites in the structure's order.", "Spin–orbit coupling is left out, which can move the gradients at and beside In. In our tests it moved some heavy elements' by next to nothing, and Bi's in Bi₂Se₃ by over half."], "structure": {"cell": {"a": 3.071, "c": 13.34}, "sites": [["Rh", "2g", 0, 0, 0.1311], ["Rh", "2g", 0, 0, 0.3913], ["In", "1c", 0.5, 0.5, 0], ["In", "2h", 0.5, 0.5, 0.2584], ["Ga", "1d", 0.5, 0.5, 0.5]], "relaxed_in": "r²SCAN", "starting_structure": "a calculated one from the Alexandria database"}, "values": {"sites": {"Rh1": {"Vzz_1e21_V_per_m2": 3.93, "asymmetry": 0.0}, "Rh2": {"Vzz_1e21_V_per_m2": -0.48, "asymmetry": 0.0}, "In1": {"Vzz_1e21_V_per_m2": -3.75, "asymmetry": 0.0, "isotope": "115In", "quadrupole_coupling_size_MHz": 69.9, "highest_NQR_line_MHz": 11.7}, "In2": {"Vzz_1e21_V_per_m2": -1.74, "asymmetry": 0.0, "isotope": "115In", "quadrupole_coupling_size_MHz": 32.5, "highest_NQR_line_MHz": 5.41}, "Ga": {"Vzz_1e21_V_per_m2": -0.97, "asymmetry": 0.0, "Vzz_axis": "along c", "isotope": "69Ga", "quadrupole_coupling_size_MHz": 4.02, "highest_NQR_line_MHz": 2.01}}}, "ground_state": {"method": "r²SCAN", "program": "dft", "energy_above_hull_meV_per_atom": 6, "magnetic_order": "none"}, "notes_on_the_results": {"notes": ["By Löwdin's projections, Ga's p orbital along the axis of Vzz holds 0.74 electrons, and the two across it 0.70 each on average. These counts move charge from anions to cations, so they compare only between sites with like neighbours, and to about 0.03 electron. In our tests an imbalance of under 0.2 electron followed the gradient poorly.", "At Rh1, Rh2, In1 and In2, a coarser mesh of k-points may change the gradient by up to a quarter, or by 0.04 × 10²¹ V/m² where it is small."]}, "run_times": {"this_property": ["r²SCAN single point with electric field gradients (8 atoms, 3,136 k-points): 26 s on 16 vCPUs (AMD EPYC).", "r²SCAN single point with electric field gradients (8 atoms, 1,452 k-points): 28 s on 4 vCPUs (AMD EPYC).", "r²SCAN single point (8 atoms, 676 k-points): 25 s on 4 vCPUs (AMD EPYC).", "Together these used 10 vCPU-minutes."]}}